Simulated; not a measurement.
{"formula": "ZnSiO3", "space_group": "Pbca", "property": "electric field gradients and quadrupole couplings", "method": {"name": "r²SCAN", "program": "dft", "known_error": "In our tests on 74 crystals, 83 quadrupole couplings of various elements lay typically 10% from the measured ones, and within 25% four times in five, though small ones can be far off."}, "notes": ["The gradients are for atoms at rest. Vzz is the tensor's principal value of largest size. A coupling is the size of eQVzz/h, for the isotope's tabulated quadrupole moment Q (Stone, IAEA, INDC(NDS)-0833, 2021). A site's number counts its element's sites in the structure's order.", "The remaining notes are on the crystal's structure and ground state.", "The measured crystal that matches it was made under high pressure, and may be only metastable at normal pressure.", "The gap in r²SCAN is typically 20 to 30% too narrow, by our tests."], "structure": {"cell": {"a": 5.295, "b": 18.203, "c": 9.198}, "sites": [["Zn", "8c", 0.0857, 0.1262, 0.1415], ["Zn", "8c", 0.0889, 0.1237, 0.4852], ["Si", "8c", 0.0951, 0.7251, 0.6643], ["Si", "8c", 0.2186, 0.0272, 0.8339], ["O", "8c", 0.0663, 0.552, 0.715], ["O", "8c", 0.0974, 0.6852, 0.1662], ["O", "8c", 0.1234, 0.6882, 0.5057], ["O", "8c", 0.161, 0.1966, 0.757], ["O", "8c", 0.2114, 0.5675, 0.985], ["O", "8c", 0.2211, 0.5623, 0.3392]], "relaxed_in": "r²SCAN", "starting_structure": "a measured one from the Crystallography Open Database"}, "values": {"sites": {"Zn1": {"Vzz_1e21_V_per_m2": -5.72, "asymmetry": 0.26, "Vzz_axis": "towards a neighbouring O", "isotope": "67Zn", "quadrupole_coupling_size_MHz": 16.9, "highest_NQR_line_MHz": 5.0}, "Zn2": {"Vzz_1e21_V_per_m2": -9.32, "asymmetry": 0.38, "Vzz_axis": "towards a neighbouring O", "isotope": "67Zn", "quadrupole_coupling_size_MHz": 27.5, "highest_NQR_line_MHz": 8.03}, "Si1": {"Vzz_1e21_V_per_m2": -2.09, "asymmetry": 0.54}, "Si2": {"Vzz_1e21_V_per_m2": -2.31, "asymmetry": 0.36}, "O1": {"Vzz_1e21_V_per_m2": 8.9, "asymmetry": 0.41, "isotope": "17O", "quadrupole_coupling_size_MHz": 5.51, "highest_NQR_line_MHz": 1.6}, "O2": {"Vzz_1e21_V_per_m2": 4.38, "asymmetry": 0.26, "isotope": "17O", "quadrupole_coupling_size_MHz": 2.71, "highest_NQR_line_MHz": 0.803}, "O3": {"Vzz_1e21_V_per_m2": -6.22, "asymmetry": 0.73, "isotope": "17O", "quadrupole_coupling_size_MHz": 3.85, "highest_NQR_line_MHz": 1.07}, "O4": {"Vzz_1e21_V_per_m2": 8.56, "asymmetry": 0.04, "isotope": "17O", "quadrupole_coupling_size_MHz": 5.3, "highest_NQR_line_MHz": 1.59}, "O5": {"Vzz_1e21_V_per_m2": -6.54, "asymmetry": 0.78, "isotope": "17O", "quadrupole_coupling_size_MHz": 4.05, "highest_NQR_line_MHz": 1.11}, "O6": {"Vzz_1e21_V_per_m2": 4.6, "asymmetry": 0.33, "isotope": "17O", "quadrupole_coupling_size_MHz": 2.85, "highest_NQR_line_MHz": 0.837}}}, "ground_state": {"method": "r²SCAN", "program": "dft", "energy_above_hull_meV_per_atom": 29, "magnetic_order": "none"}, "run_times": {"this_property": ["r²SCAN single point with electric field gradients (80 atoms, 40 k-points): 40 s on 16 vCPUs (AMD EPYC)."]}}